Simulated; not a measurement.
{"formula": "CaPd2Al5", "space_group": "Immm", "property": "relaxed structure and formation energy", "method": {"name": "r²SCAN", "program": "dft", "known_error": "On alloys and other crystals with few anions or none in our tests, it missed measured formation enthalpies by 0.05 eV per atom and volumes by 1.5% on average. Its competing phases and elements may have used any of our builds. Put on one zero, their energies agreed within 0.13 meV per atom in nine of ten, but about one magnetic run in fifty ended in another state."}, "notes": ["A learned potential took the relaxation's first steps, and DFT finished it. No distortion of lower symmetry was looked for, except any that an order of spins or orbitals brings, so the crystal may be unstable against one.", "The hull is built from a list of measured and predicted phases of these elements, in the same method. Most of those were relaxed by a learned potential and then loosely by DFT, which in a few left the potential's cell as it was.", "In our tests the cohesive energies of 22 transition metals missed by 0.4 eV per atom on average, and a compound carries its elements' errors in proportion.", "The states at the Fermi level are averaged over about 0.1 eV.", "A label such as Al1 counts that element's sites, in the structure's order.", "The formation energy is relative to fcc Ca, fcc Pd (ferromagnetic in r²SCAN, unlike the real metal; the moments lower that metal by about 10 meV per Pd atom) and fcc Al.", "Our list of phases has no other structure of this formula, so none was compared."], "structure": {"cell": {"a": 4.01, "b": 7.363, "c": 9.846}, "sites": [["Ca", "2a", 0, 0, 0], ["Pd", "4j", 0.5, 0, 0.2552], ["Al", "2d", 0.5, 0, 0.5], ["Al", "8l", 0, 0.1887, 0.3492]], "relaxed_in": "r²SCAN", "before_relaxation": {"source": "a calculated one from the Open Quantum Materials Database", "space_group": "Immm", "cell": {"a": 3.993, "b": 7.433, "c": 9.889}, "sites": [["Ca", "2a", 0, 0, 0], ["Pd", "4j", 0.5, 0, 0.2537], ["Al", "2d", 0.5, 0, 0.5], ["Al", "8l", 0, 0.1899, 0.3513]]}}, "values": {"formation_energy_eV_per_atom": -0.648, "energy_above_hull_meV_per_atom": 45, "cohesive_energy_eV_per_atom": 4.18, "band_gap_eV": 0.0, "states_at_fermi_level_per_eV_per_atom": 0.29, "unenhanced_sommerfeld_coefficient_mJ_per_K2_per_mol_of_atoms": 0.69, "density_g_per_cm3": 4.43, "volume_Å3_per_atom": 18.17, "magnetic_order": "none", "dimensions_of_bonding": 3, "is_polar": false, "nearest_neighbours_Å": {"Pd–Al": 2.41, "Ca–Pd": 3.21}, "neighbours": {"Ca": "4 Pd at 3.21 Å and 14 Al (8 at 3.39, 2 at 3.68 and 4 at 3.71 Å)", "Pd": "7 Al (1 at 2.41, 2 at 2.51 and 4 at 2.61 Å) and 2 Ca at 3.21 Å", "Al1": "2 Pd at 2.41 Å (180° apart), 8 Al at 2.86 Å and 2 Ca at 3.68 Å", "Al2": "3 Pd (1 at 2.51 and 2 at 2.61 Å), 6 Al at 2.78 to 2.97 Å and 3 Ca (2 at 3.39 and 1 at 3.71 Å)"}, "lowest_mixture_of_other_formulas": [{"formula": "Ca2Pd3Al9", "space_group": "Cmcm", "share_of_atoms": 0.875, "formation_energy_eV_per_atom": -0.659, "structure_is_by_analogy": true}, {"formula": "PdAl", "space_group": "P2_13", "share_of_atoms": 0.125, "formation_energy_eV_per_atom": -0.926, "structure_is_from": "the Materials Project"}], "energy_above_that_mixture_meV_per_atom": 45}, "notes_on_the_results": {"notes": ["No moments survive from a start with parallel spins."]}, "run_times": {"relaxation_and_ground_state": ["The learned potential PET-MAD, first guess at the structure, which DFT may not use (8 atoms): 12 s on 4 vCPUs (AMD EPYC).", "r²SCAN single point, 4 runs (8 atoms): from 8 s (72 k-points, spin-polarised) to 13 s (576 k-points) on 4 vCPUs (AMD EPYC), summing to 41 s.", "r²SCAN relaxation, 2 runs (8 atoms): 8 s (288 k-points, 6 steps) and 9 s (576 k-points, 4 steps) on 16 vCPUs (AMD EPYC).", "r²SCAN single point with band energies (8 atoms, 288 k-points, bands at 244 k-points): 9 s on 16 vCPUs (AMD EPYC).", "Together these used 10 vCPU-minutes."]}}